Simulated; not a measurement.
{"formula": "Dy2B4O9", "space_group": "P-1", "property": "orbital make-up of the electronic states", "method": {"name": "r²SCAN, with Löwdin's projections of the states", "program": "our DFT code", "known_error": "In our tests on 61 crystals, our DFT code and VASP agreed within 0.05 eV on a centre and 1 point on a share nine times in ten, but another choice of orbitals often changes a share by 10 to 60% of itself, and typically moves a centre by 0.1 eV, or by 0.3 for an early metal's d and 0.7 for a metal's p."}, "notes": ["Our DFT code projects the states on free atoms' orbitals, made orthogonal by Löwdin's method, and our own script averages over energy, so counts and shares are approximate.", "A shell's centre is the mean energy of the middle 80% of its filled states, over all its element's atoms, and its marks are the means around their 10% and 90% points. Its count includes its share of the bonds, so a formally empty shell has one too.", "What a shell has below the lowest energy that is counted, as in the 2s bands of N, O and F, is left out, so its count can be short.", "Energies are from the valence-band top, and states are counted down to −12 eV. A shell may have gaps between its marks, so its centre is a mean and needn't be a level. Weight in a distant band can pull a mark far out, and the centre too.", "The shares of the highest filled and the lowest empty state are means over any states that are degenerate with them. Those within 0.3 eV can differ, since a flatter band nearby can outweigh that state.", "The rest of the states lies in shells that aren't named, such as most elements' outer s, or in no orbital, as between the atoms. Most metals' empty p shells aren't projected on, so their neighbours' counts and shares take in part of that weight.", "The d shell of Dy is wide enough to take in part of the neighbours' states, so its weight in the filled states can be too high.", "The remaining notes are on the crystal's structure and ground state.", "The measured crystal that matches it was made under high pressure, and may be only metastable at normal pressure.", "Dy is calculated as trivalent, with its 4f electrons held in the core, so their moment and levels are left out. Its PAW file is pslibrary's, regenerated with an added f projector that was set by agreement with VASP.", "The gap in r²SCAN is usually too narrow, but the 4f levels that are left out, above all Pr's and Tb's, can really lie inside a wide gap, and make the real one narrower still."], "values": {"filled_shells": {"Dy 5d": {"electrons_per_atom": 1.1, "centre_eV": -2.9, "lower_mark_eV": -5.9, "upper_mark_eV": -0.9}, "B 2p": {"electrons_per_atom": 1.0, "centre_eV": -5.37, "lower_mark_eV": -7.9, "upper_mark_eV": -2.7}, "O 2p": {"electrons_per_atom": 4.9, "centre_eV": -2.97, "lower_mark_eV": -7.0, "upper_mark_eV": -0.6}}, "shares_within_0.3_eV_of_the_valence_band_top_percent": {"O 2p": 96, "Dy 5d": 2, "B 2p": 1, "the rest": 1}, "shares_within_0.3_eV_of_the_conduction_band_bottom_percent": {"Dy 5d": 68, "B 2p": 17, "O 2p": 8, "the rest": 7}, "shares_of_the_highest_filled_state_percent": {"O 2p": 98, "Dy 5d": 1, "the rest": 1}, "shares_of_the_lowest_empty_state_percent": {"Dy 5d": 68, "B 2p": 18, "O 2p": 7, "the rest": 8}}, "structure": {"cell": {"a": 6.132, "b": 6.394, "c": 7.46, "alpha": 102.54, "beta": 97.26, "gamma": 102.51}, "sites": [["Dy", "2i", 0.0489, 0.0912, 0.2862], ["Dy", "2i", 0.387, 0.6764, 0.3586], ["B", "2i", 0.1251, 0.3562, 0.6506], ["B", "2i", 0.1611, 0.6819, 0.9264], ["B", "2i", 0.2318, 0.334, 0.9808], ["B", "2i", 0.4957, 0.1464, 0.1909], ["O", "2i", 0.0046, 0.79, 0.0205], ["O", "2i", 0.0373, 0.5368, 0.7479], ["O", "2i", 0.0805, 0.8183, 0.4458], ["O", "2i", 0.2635, 0.2628, 0.7887], ["O", "2i", 0.275, 0.5722, 0.0402], ["O", "2i", 0.2798, 0.4066, 0.5235], ["O", "2i", 0.3114, 0.8688, 0.8782], ["O", "2i", 0.3623, 0.2838, 0.1439], ["O", "2i", 0.4315, 0.045, 0.3254]], "relaxed_in": "r²SCAN", "starting_structure": "a measured one from the Crystallography Open Database"}, "ground_state": {"method": "r²SCAN", "program": "our DFT code", "energy_above_hull_meV_per_atom": 17, "magnetic_order_without_4f_moments": "none"}, "run_times": {"this_property": ["Our DFT code, r²SCAN single point with density of states (30 atoms, 80 k-points, 720-point k-mesh for the density of states): 80 s on 16 vCPUs (AMD EPYC)."]}}